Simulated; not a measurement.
{"formula": "LiBaZr2F11", "space_group": "I4/m", "property": "dielectric response", "method": {"name": "r²SCAN perturbation theory, at 0 K", "program": "dft", "known_error": "In our tests against measurements, in r²SCAN, electronic permittivities under 5, in transition metals' compounds, were typically 10% off (4 crystals), and static ones under 20 were 4% off (85, mostly measured at room temperature)."}, "notes": ["The indices and the reflectance, at normal incidence, hold well below the gap and above the vibrations, and the polarisability is by Clausius and Mossotti's relation. A single permittivity is a mean over directions, and the single index and the reflectance follow from the mean electronic permittivity. The principal indices are listed lowest first, and the birefringence is their spread.", "Tensors have x along a and y in the plane of a and b, and a Born tensor is that of the atom at its site's listed position, with a row for each direction of the field. An element's sites are numbered in the structure's order.", "The listed frequencies are harmonic, at Γ and transverse, with each degenerate set given once. Stability away from Γ wasn't calculated.", "The remaining notes are on the crystal's structure and ground state.", "The gap of a halide in r²SCAN is typically 25 to 35% too narrow, by our tests."], "values": {"static_permittivity": 10.4, "electronic_permittivity": 2.51, "ionic_permittivity": 7.86, "refractive_index": 1.59, "principal_refractive_indices": [1.572, 1.592, 1.592], "birefringence": 0.02, "reflectance_below_the_gap": 0.051, "electronic_polarisability_Å3_per_formula_unit": 15.1, "static_permittivity_tensor": [[11.0, 0, 0], [0, 11.0, 0], [0, 0, 9.12]], "electronic_permittivity_tensor": [[2.53, 0, 0], [0, 2.53, 0], [0, 0, 2.47]], "born_charges_e": [{"site": "Li", "mean": 1.15, "tensor": [[1.08, -0.05, 0], [0.05, 1.08, 0], [0, 0, 1.3]]}, {"site": "Ba", "mean": 2.75, "tensor": [[2.62, -0.04, 0], [0.04, 2.62, 0], [0, 0, 3.01]]}, {"site": "Zr", "mean": 4.73, "tensor": [[5.07, 0.03, 0], [-0.05, 5.0, 0], [0, 0, 4.13]]}, {"site": "F1", "mean": -1.34, "tensor": [[-2.19, 0.9, 0], [0.94, -1.26, 0], [0, 0, -0.58]]}, {"site": "F2", "mean": -1.22, "tensor": [[-1.94, 0.21, 0], [0.21, -0.91, 0], [0, 0, -0.81]]}, {"site": "F3", "mean": -1.23, "tensor": [[-1.73, 0.34, -0.05], [0.34, -0.89, -0.11], [-0.06, -0.08, -1.07]]}, {"site": "F4", "mean": -1.16, "tensor": [[-0.97, -0.13, 0.39], [-0.15, -1.01, 0.18], [0.44, 0.11, -1.52]]}], "infrared_active_frequencies_cm-1": [89, 98, 115, 149, 162, 187, 210, 231, 256, 265, 276, 287, 311, 348, 358, 372, 391, 402, 414, 444, 459, 502, 586], "permittivity_that_each_adds": [2.07, 1.21, 0.01, 0.16, 0.01, 0.13, 0.47, 1.53, 0.18, 0.23, 0.01, 0.38, 0.02, 0.02, 0.41, 0.06, 0.09, 0.0, 0.25, 0.35, 0.04, 0.22, 0.04], "other_optical_frequencies_cm-1": [65, 69, 90, 101, 110, 117, 138, 147, 148, 148, 193, 196, 196, 203, 220, 233, 243, 252, 258, 267, 270, 274, 289, 303, 326, 333, 347, 364, 364, 378, 390, 396, 415, 440, 446, 466, 469, 475, 479, 550, 572], "highest_polar_longitudinal_frequency_cm-1": 619}, "structure": {"cell": {"a": 8.182, "c": 11.259}, "sites": [["Li", "4d", 0, 0.5, 0.25], ["Ba", "4e", 0, 0, 0.1943], ["Zr", "8h", 0.2145, 0.3618, 0], ["F", "4c", 0, 0.5, 0], ["F", "8h", 0.118, 0.8116, 0], ["F", "16i", 0.0726, 0.2062, 0.3951], ["F", "16i", 0.1104, 0.3246, 0.1642]], "relaxed_in": "r²SCAN", "starting_structure": "a measured one from the Crystallography Open Database"}, "ground_state": {"method": "r²SCAN", "program": "dft", "energy_above_hull_meV_per_atom": 0, "magnetic_order": "none"}, "notes_on_the_results": {"notes": ["Of the 7.86 that the ions add to the mean permittivity, 2.07 comes from the vibration at 89 cm⁻¹ (kinetic energy 72% Ba, 16% F and 12% Zr), 1.53 from that at 231 cm⁻¹ (57% F and 42% Zr) and 1.21 from that at 98 cm⁻¹ (64% Ba and 29% F). The polar vibrations' mean frequency, weighted by what each adds and taken over inverse squares, is 131 cm⁻¹.", "The lowest optical vibration's kinetic energy is 97% F, and the highest one's 96% F.", "The structure's symmetry forbids piezoelectricity."]}, "run_times": {"this_property": ["r²SCAN DFPT Γ-point phonons, permittivity and Born charges with their ground state (30 atoms, 3×3×3 k-mesh, further k-points of its own for the field's response): 70 s on 16 vCPUs (Intel Xeon)."]}}